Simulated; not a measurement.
{"step": "SiCl* + H* → HCl* + Si*", "face": "Mo(111)", "about": "Part of a network of reactions for the thermal atomic layer deposition of Mo on itself. The slab was cut from the crystal at rev-vdW-DF2's lattice (a = 3.149 Å), and is 9.7 Å thick, with its lowest 50% of atoms held. In rev-vdW-DF2 its surface energy is 8% above that of the lowest face that was tried, (110). In rev-vdW-DF2's tests of this slab with Cl, CO and an adatom, a finer k-mesh than the energies' moved an energy of adsorption by up to 0.03 eV (1.5%), a wider cell (where the site was the same) by 0.010 eV (0.6%), and more held layers by 0.06 eV (3.7%), where the percentages are of those energies' mean size.", "method": "Plane-wave PAW DFT in our DFT code. rev-vdW-DF2 made the structures and vibrations, from starts that learned potentials proposed, and r²SCAN+rVV10, optB88-vdW and RPBE are single points on those structures. optB88-vdW is close kin to rev-vdW-DF2, so their agreement shows little, and RPBE has no dispersion, so it binds large fragments too weakly. A star marks what is adsorbed. Each fragment is alone in its cell on a clean face, where a film that grows is crowded and rough. Energies are electronic, with no zero-point energy unless they say so. The slab is Mo84, with its lowest 42 atoms held, in a cell of 1.20 nm² by 32.5 Å, with a dipole correction. Its k-mesh is 2×2 shifted for structures and 3×3 shifted for energies, which are extrapolated from a Gaussian smearing of 0.2 eV. Each energy had a search for lower electronic states. rev-vdW-DF2's also tested for a magnet, and the other methods have spin only where it found one. Wavenumbers are with the slab held still, so by the reduced mass the stretch of a bond to one of its atoms is too low, by up to about half where that atom is much the lighter. Reactants and products are each at their lowest found, and apart, from runs that aren't among those timed here. Atoms count as bonded within 1.22 times the sum of their covalent radii plus 0.1 Å, and hollows of different stacking aren't told apart.", "search": "The learned potential PET-MAD began 36 scans and 80 guesses with the bonds half made, and refined the lowest. DFT tried 1 of the lowest paths, and a lower one may exist. Moves between sites and conformers are taken to be faster than the step. One calculator jumped between all these structures, which is the likely cause of any warning on its trajectory's energy.", "known_errors": ["Against 15 barriers of small molecules on Ru, Rh, Ir and NiAl, derived from measurements (three are those of functionals that match molecular beams, one of them RPBE), the mean absolute error was 0.41 eV (46% of the mean size) in rev-vdW-DF2, 0.50 (55%) in r²SCAN+rVV10, 0.35 (39%) in optB88-vdW and 0.16 (18%) in RPBE. On average rev-vdW-DF2 put the 7 from the gas 0.56 eV (77%) too low, the 5 splittings on the surface 0.29 eV (31%) too low and the 3 recombinations 0.28 eV (22%) too high. In rev-vdW-DF2, 29 differences between them of over 0.2 eV (0.87 on average) were 58% off, and 86% had the right sign. So rev-vdW-DF2 missed our pass mark (0.2 eV and 25%, with differences under 50% off and 85% right in sign). RPBE met it. Trends between faces are barely tested. No measured case had a halogen, a precursor or a large ligand, or was on Mo or a silicide.", "A random 162 steps were searched again on PET-MAD alone, about three times as hard and from another seed. In rev-vdW-DF2 its top was over 0.1 eV lower (about 14% of a typical barrier) in 24, and that much higher in 11. Only 10 of the lower ones were converged saddles that lead to the products, and those were at most 0.5 eV lower.", "As a test of the program alone, VASP made r²SCAN+rVV10 single points on the same structures for 1099 steps of smaller fragments without spin. Its barriers differed from our DFT code's by a mean 0.004 eV (0.6% of their mean size), and by at most 0.03."], "outcome": "On the lowest proposed path DFT couldn't converge this step's saddle, so the barrier is only an estimate, which may be too high or too low. The top is no stationary point: DFT relaxed it with its reacting coordinates held where PET-MAD's path was highest, and with springs on any other bond within the adsorbate that was about to part. Its distances from the slab were held too, as a first relaxation slid away from that point or was otherwise unsound. ", "in_rev-vdW-DF2": {"apart": {"SiCl*": "Si to 7 Mo", "H*": "H to 2 Mo", "Si*": "Si to 7 Mo"}, "at_the_top": {"bonds_to_the_slab_Å": {"Si1–Mo(s)": [2.49, 2.68, 2.68, 2.7, 2.94, 2.95, 2.95]}, "own_bonds_Å": {"Cl2–H3": 1.28}, "bader_charge_e": -0.48, "bader_charges_e": {"Si1": -0.46, "Cl2": -0.29, "H3": 0.26}, "work_function_eV": {"clean": 4.27, "with_it": 4.07}, "d_band_centre_of_the_bonded_atoms_when_clean_eV": -0.17, "largest_move_of_a_slab_atom_Å": 0.24, "wavenumbers_cm-1": "230i 212i 13i 11i 46 182 188 302 2905", "structure_Å": "Si1 0.00 0.00 0.81; Cl2 -0.35 -0.45 4.30; H3 -0.42 -0.58 5.57; Mo(s) 0.00 0.01 -1.68; Mo(s) -2.50 0.49 -0.67; Mo(s) 0.83 -2.40 -0.67; Mo(s) 1.67 1.93 -0.68; Mo(s) -0.85 2.44 0.04; Mo(s) 2.52 -0.48 0.04; Mo(s) -1.69 -1.93 0.04"}}, "notes": ["HCl* has no energy, as it relaxed to Cl* + H*."], "run_times": ["a search for a fragment's poses with the learned potential PET-MAD (86 atoms): 176 s on 16 vCPUs (AMD EPYC).", "a search for a step's saddles with the learned potential PET-MAD (87 atoms): 2,133 s on 16 vCPUs (AMD EPYC).", "rev-vdW-DF2 search for a saddle and its ends in our DFT code, with the learned potential PET-MAD choosing the steps (87 atoms): 1,202 s on 16 vCPUs (AMD EPYC).", "rev-vdW-DF2 relaxation of a slab in our DFT code (84 atoms): 71 s on 16 vCPUs (Intel Xeon).", "rev-vdW-DF2 single point on a slab in our DFT code, with a search for lower electronic states, 3 runs (84 to 87 atoms): 62 to 2,208 s each on 16 vCPUs (AMD EPYC, Intel Xeon).", "r²SCAN+rVV10 single point on a slab in our DFT code, with a search for lower electronic states, 2 runs (84 to 87 atoms): 262 to 271 s each on 16 vCPUs (AMD EPYC).", "optB88-vdW single point on a slab in our DFT code, with a search for lower electronic states, 2 runs (84 to 87 atoms): 95 to 160 s each on 16 vCPUs (AMD EPYC, Intel Xeon).", "RPBE single point on a slab in our DFT code, with a search for lower electronic states, 2 runs (84 to 87 atoms): 74 to 87 s each on 16 vCPUs (AMD EPYC).", "rev-vdW-DF2 relaxation of a held top in our DFT code, with the learned potential PET-MAD choosing the steps (87 atoms): 206 s on 16 vCPUs (Intel Xeon).", "rev-vdW-DF2 force constants of an adsorbate by finite differences in our DFT code (87 atoms): 499 s on 16 vCPUs (AMD EPYC)."]}